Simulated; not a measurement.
{"formula": "Eu3P2S8", "space_group": "R-3c", "property": "relaxed structure and formation energy", "method": {"name": "r²SCAN+rVV10", "program": "dft"}, "notes": ["A learned potential took the relaxation's first steps, and DFT finished it. No distortion of lower symmetry was looked for, except any that an order of spins or orbitals brings, so the crystal may be unstable against one.", "The hull is built from a list of measured and predicted phases of these elements, in the same method. Most of those were relaxed by a learned potential and then loosely by DFT, which in a few left the potential's cell as it was.", "A label such as S1 counts that element's sites, in the structure's order.", "r²SCAN can make the volume of a compound of divalent Eu 5% too small.", "r²SCAN+rVV10 can choose the wrong magnetic order, or give one to a crystal that really has none."], "caution": "Some of these results are doubtful; see the notes after them.", "structure": {"cell": {"a": 9.051, "c": 27.054}, "sites": [["Eu", "18e", 0.3188, 0, 0.25], ["P", "12c", 0, 0, 0.1591], ["S", "12c", 0, 0, 0.0823], ["S", "36f", 0.0362, 0.2296, 0.6837]], "relaxed_in": "r²SCAN+rVV10", "before_relaxation": {"source": "a guess, made by putting other elements into another crystal's structure, and relaxing or resizing it with learned potentials", "space_group": "R-3c", "cell": {"a": 9.187, "c": 27.382}, "sites": [["Eu", "18e", 0.3117, 0, 0.25], ["P", "12c", 0, 0, 0.159], ["S", "12c", 0, 0, 0.0837], ["S", "36f", 0.0329, 0.2251, 0.6836]]}}, "values": {"formation_energy_eV_per_atom": -1.399, "energy_above_hull_meV_per_atom": 13, "cohesive_energy_eV_per_atom": 4.39, "band_gap_eV": 0.52, "gap_is_direct": true, "least_direct_gap_eV": 0.52, "density_g_per_cm3": 4.02, "volume_Å3_per_atom": 24.61, "magnetic_order": "ferromagnetic", "kind_of_order_is_decided_in_this_method": true, "net_moment_μB_per_formula_unit": 21.0, "dimensions_of_bonding": 3, "is_polar": false, "nearest_neighbours_Å": {"P–S": 2.05, "Eu–S": 2.89}, "neighbours": {"Eu": "8 S at 2.89 to 3.34 Å", "P": "4 S (3 at 2.05 and 1 at 2.08 Å)", "S1": "1 P at 2.08 Å and 3 Eu at 3.08 Å", "S2": "1 P at 2.05 Å and 3 Eu (1 at 2.89, 1 at 2.98 and 1 at 3.34 Å)"}, "shortest_distances_of_other_pairs_Å": {"Eu–P": 3.7}, "lowest_mixture_of_other_formulas": [{"formula": "EuPS3", "space_group": "P2_1/c", "share_of_atoms": 0.769, "formation_energy_eV_per_atom": -1.31, "structure_is_from": "the Materials Project"}, {"formula": "Eu3S4", "space_group": "I-43d", "share_of_atoms": 0.179, "formation_energy_eV_per_atom": -2.247, "structure_is_from": "the Materials Project"}, {"formula": "S", "share_of_atoms": 0.051}], "energy_above_that_mixture_meV_per_atom": 13}, "notes_on_the_results": {"notes": ["Through its 8 S, Eu shares edges with 4 Eu and 4 P, and corners with 8 Eu. Through its 4 S, P shares edges with 6 Eu.", "The formation energy is relative to distorted bcc Eu (antiferromagnetic in r²SCAN+rVV10), black P (measured enthalpies usually start from red P or else from white P, which lies higher) and orthorhombic S₈.", "Learned potentials relaxed some other structures of this formula and put them higher, and DFT didn't calculate them, so one may still be lower. The nearest is in space group P-3m1, and is estimated to lie about 55 meV per atom higher.", "The relaxed crystal is itself among the listed phases, one built by analogy with a form of Eu₃As₂S₈.", "The band gap is direct, at a point near k = (0.49, 0.03, 0.04). Both edges of the gap belong to the majority spin. r²SCAN puts europium's filled 4f states too high, so the real gap may be much wider than r²SCAN's. Here k is in the reciprocal axes of the conventional cell."], "on_the_method": {"known_error": "On compounds with a large volume per atom in our tests, it missed measured formation enthalpies by 0.06 eV per atom and volumes by 1.7% on average. Its competing phases and elements may have used any of our builds. Put on one zero, their energies agreed within 0.13 meV per atom in nine of ten, but about one magnetic run in fifty ended in another state."}}, "run_times": {"relaxation_and_ground_state": ["The learned potential PET-OMat, first guess at the structure, which DFT may not use (26 atoms): 12 s on 4 vCPUs (AMD EPYC).", "r²SCAN+rVV10 single point (26 atoms, 16 k-points, spin-polarised): 28 s on 4 vCPUs (Intel Xeon).", "r²SCAN+rVV10 single point, 19 runs (spin-polarised): from 13 s (26 atoms, 4×4×4 k-mesh, light settings) to 74 s (52 atoms, 32 k-points, light settings) on 16 vCPUs (Intel Xeon), summing to 14 min.", "r²SCAN+rVV10 relaxation (26 atoms, 50 k-points, spin-polarised, 6 steps): 60 s on 16 vCPUs (Intel Xeon).", "r²SCAN+rVV10 single point with band energies, 3 runs (26 atoms, 4×4×4 k-mesh, spin-polarised): from 46 s (bands at 30 k-points) to 1.8 min (bands at 38 k-points) on 16 vCPUs (Intel Xeon), summing to 3.9 min.", "Together these used 5.1 vCPU-hours."]}}